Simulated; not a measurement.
{"formula": "ScHfRuAl", "space_group": "P4mm", "property": "orbital make-up of the electronic states", "method": {"name": "r²SCAN, with Löwdin's projections of the states", "program": "our DFT code", "known_error": "In our tests on 61 crystals, our DFT code and VASP agreed within 0.05 eV on a centre and 1 point on a share nine times in ten, but another choice of orbitals often changes a share by 10 to 60% of itself, and typically moves a centre by 0.1 eV, or by 0.3 for an early metal's d and 0.7 for a metal's p."}, "notes": ["Our DFT code projects the states on free atoms' orbitals, made orthogonal by Löwdin's method, and our own script averages over energy, so counts and shares are approximate.", "A shell's centre is the mean energy of the middle 80% of its filled states, over all its element's atoms, and its marks are the means around their 10% and 90% points. Its count includes its share of the bonds, so a formally empty shell has one too.", "Energies are from the Fermi level, and states are counted down to −12 eV, or −17 for Sc 3d, Hf 5d and Al 3p. A shell may have gaps between its marks, so its centre is a mean and needn't be a level. Weight in a distant band can pull a mark far out, and the centre too.", "Densities of states are of both spins, and are converged to about 5%, except beside narrow peaks and in dips. Those at the Fermi level are averaged over about 0.1 eV, so beside a steep edge they take in its tail.", "The rest of the states lies in shells that aren't named, such as most elements' outer s, or in no orbital, as between the atoms. Most metals' empty p shells aren't projected on, so their neighbours' counts and shares take in part of that weight.", "The d shell of Sc is wide enough to take in part of the neighbours' states, so its weight in the filled states and at the Fermi level can be too high.", "These states are calculated without spin–orbit coupling, which would split Hf 5d."], "values": {"filled_shells": {"Sc 3d": {"electrons_per_atom": 1.8, "centre_eV": -2.48, "lower_mark_eV": -4.6, "upper_mark_eV": -0.9}, "Hf 5d": {"electrons_per_atom": 3.0, "centre_eV": -2.87, "lower_mark_eV": -5.1, "upper_mark_eV": -0.9}, "Ru 4d": {"electrons_per_atom": 7.4, "centre_eV": -2.92, "lower_mark_eV": -4.2, "upper_mark_eV": -1.8}, "Al 3p": {"electrons_per_atom": 2.4, "centre_eV": -3.05, "lower_mark_eV": -6.2, "upper_mark_eV": -1.1}}, "states_at_the_fermi_level_per_eV_per_atom": 0.33, "mean_states_per_eV_per_atom_in_ranges_from_the_fermi_level": {"−1.5 to 0 eV": 0.37, "−0.3 to 0 eV": 0.15, "0 to 0.3 eV": 0.54, "0 to 1.5 eV": 1.04}, "shares_at_the_fermi_level_percent": {"Ru 4d": 32, "Hf 5d": 29, "Sc 3d": 22, "Al 3p": 6, "the rest": 11}, "states_at_the_fermi_level_per_eV_per_atom_of_its_element": {"Sc 3d": 0.29, "Hf 5d": 0.39, "Ru 4d": 0.43, "Al 3p": 0.073}}, "structure": {"cell": {"a": 3.267, "c": 6.652}, "sites": [["Sc", "1a", 0, 0, 0], ["Hf", "1a", 0, 0, 0.4688], ["Ru", "1b", 0.5, 0.5, 0.2397], ["Al", "1b", 0.5, 0.5, 0.7318]], "relaxed_in": "r²SCAN", "starting_structure": "a calculated one from the Alexandria database"}, "ground_state": {"method": "r²SCAN", "program": "our DFT code", "energy_above_hull_meV_per_atom": 52, "magnetic_order": "none"}, "notes_on_the_results": {"notes": ["Within 1.5 eV of the Fermi level the density of states, per eV and atom and averaged over about 0.1 eV, is highest (1.39) at +1.25 eV. Within 1.5 eV of the Fermi level it is lowest (0.11) at −0.20 eV."]}, "run_times": {"this_property": ["Our DFT code, r²SCAN single point with density of states (4 atoms, 726 k-points, 4,000-point k-mesh for the density of states): 41 s on 4 vCPUs (AMD EPYC)."]}}